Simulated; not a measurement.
{"formula": "LaSeF", "space_group": "P6_3/mmc", "property": "dielectric response", "method": {"name": "r²SCAN perturbation theory, at 0 K", "program": "dft", "known_error": "In our tests against measurements, in r²SCAN, electronic permittivities of main-group and closed-shell compounds were typically 4% too high (65 crystals), and static ones under 20 were 4% off (85, mostly measured at room temperature)."}, "notes": ["The indices and the reflectance, at normal incidence, hold well below the gap and above the vibrations, and the polarisability is by Clausius and Mossotti's relation. A single permittivity is a mean over directions, and the single index and the reflectance follow from the mean electronic permittivity. The principal indices are listed lowest first, and the birefringence is their spread.", "Tensors have x along a and y in the plane of a and b, and a Born tensor is that of the atom at its site's listed position, with a row for each direction of the field.", "The listed frequencies are harmonic, at Γ and transverse, with each degenerate set given once. Stability away from Γ wasn't calculated.", "The remaining notes are on the crystal's structure and ground state.", "The gap in r²SCAN is typically 20 to 30% too narrow, by our tests."], "caution": "The crystal's structure or ground state is in some doubt; see the notes after the results.", "values": {"static_permittivity": 18.7, "electronic_permittivity": 5.78, "ionic_permittivity": 13.0, "refractive_index": 2.4, "principal_refractive_indices": [2.371, 2.371, 2.467], "birefringence": 0.095, "reflectance_below_the_gap": 0.17, "electronic_polarisability_Å3_per_formula_unit": 9.34, "static_permittivity_tensor": [[17.5, 0, 0], [0, 17.5, 0], [0, 0, 21.2]], "electronic_permittivity_tensor": [[5.62, 0, 0], [0, 5.62, 0], [0, 0, 6.08]], "born_charges_e": [{"site": "La", "mean": 4.34, "tensor": [[4.48, 0, 0], [0, 4.48, 0], [0, 0, 4.05]]}, {"site": "Se", "mean": -2.5, "tensor": [[-2.32, 0, 0], [0, -2.32, 0], [0, 0, -2.86]]}, {"site": "F", "mean": -1.83, "tensor": [[-2.16, 0, 0], [0, -2.16, 0], [0, 0, -1.19]]}], "infrared_active_frequencies_cm-1": [121, 122, 218, 292], "permittivity_that_each_adds": [4.97, 6.25, 0.06, 1.68], "other_optical_frequencies_cm-1": [78, 110, 134, 177, 248, 300], "highest_polar_longitudinal_frequency_cm-1": 365}, "structure": {"cell": {"a": 4.223, "c": 8.246}, "sites": [["La", "2c", "1/3", "2/3", 0.25], ["Se", "2a", 0, 0, 0], ["F", "2d", "1/3", "2/3", 0.75]], "relaxed_in": "r²SCAN", "starting_structure": "a calculated one from the Materials Project"}, "ground_state": {"method": "r²SCAN", "program": "dft", "energy_above_hull_meV_per_atom": 0, "magnetic_order": "none"}, "notes_on_the_results": {"notes": ["Of the 13.0 that the ions add to the mean permittivity, 6.25 comes from the vibration at 122 cm⁻¹ (kinetic energy 64% Se and 36% La), 4.97 from that at 121 cm⁻¹ (48% Se, 41% La and 11% F) and 1.68 from that at 292 cm⁻¹ (92% F). The polar vibrations' mean frequency, weighted by what each adds and taken over inverse squares, is 129 cm⁻¹.", "The lowest optical vibration's kinetic energy is 94% La, and the highest one's 94% F.", "The structure's symmetry forbids piezoelectricity.", "The remaining notes are on the crystal's structure and ground state.", "Only estimates put some other structures of this formula higher, so one may still be lower. They rest partly on a stored DFT result in the DFT code's r²SCAN+D4, shifted by a fit to the scale of the DFT code's r²SCAN, and partly on structures that a learned potential relaxed, and DFT didn't."]}, "run_times": {"this_property": ["r²SCAN DFPT Γ-point phonons, permittivity and Born charges with their ground state (6 atoms, 196 k-points, 256-point k-mesh for the field's response in a reduced basis): 41 s on 16 vCPUs (AMD EPYC)."]}}